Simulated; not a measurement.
{"material": "amorphous Fe₇₁B₁₄Cr₁₀Co₅", "nominal_atomic_percent": {"B": 14.0, "Co": 5.0, "Cr": 10.0, "Fe": 71.0}, "how_its_cells_were_made": "The learned potential PET-OMat-S 1.0 cooled 4 melts of about 100 atoms (starting temperature 2400 to 2700 K) at 66 to 73 K/ps, with its pressure corrected to DFT's, to 45% of their starting temperature, and then to 300 K in a few ps. VASP, in r²SCAN at one k-point, with collinear spin from a ferromagnetic start, then relaxed each glass's atoms and volume at 0 K. So fast a quench leaves more disorder than a real glass has, and the composition may really crystallise or unmix.", "cell": "Number 4 of 4. One cell's values scatter about the glass's.", "atoms_in_the_cell": {"B": 15, "Co": 5, "Cr": 10, "Fe": 73}, "structure": {"method": "A learned potential's quench, relaxed in r²SCAN by VASP.", "cubic_cell_side_angstrom": 10.431, "positions_angstrom": {"B": [[2.2, 3.72, 1.52], [7.53, 2.73, 4.45], [8.59, 6.88, 6.55], [4.11, 2.58, 4.65], [2.85, 8.67, 0.43], [0.7, 6.17, 3.13], [2.27, 9.2, 7.63], [5.99, 5.66, 4.27], [5.05, 3.09, 9.97], [10.0, 10.05, 4.68], [0.18, 6.44, 10.27], [6.82, 9.78, 2.13], [8.06, 3.91, 9.85], [5.9, 1.17, 7.3], [6.56, 10.03, 4.0]], "Co": [[9.94, 5.18, 6.58], [6.05, 7.46, 9.69], [3.89, 8.74, 9.02], [5.95, 8.22, 3.14], [3.63, 8.2, 2.36]], "Cr": [[1.44, 7.22, 1.29], [5.55, 3.73, 7.79], [5.53, 1.05, 0.64], [4.12, 6.04, 8.52], [10.19, 4.53, 9.26], [6.9, 6.25, 7.75], [1.89, 2.73, 5.21], [0.79, 7.49, 6.49], [4.42, 9.08, 4.9], [8.3, 0.33, 7.85]], "Fe": [[9.46, 4.92, 3.6], [5.27, 5.84, 6.2], [0.53, 1.18, 3.78], [2.17, 5.07, 10.28], [6.93, 7.53, 5.35], [4.83, 0.07, 2.87], [8.29, 8.99, 3.68], [2.02, 1.05, 7.43], [3.16, 7.47, 6.65], [9.8, 6.9, 8.28], [9.69, 3.13, 5.32], [10.3, 1.0, 6.3], [6.72, 9.83, 6.21], [0.28, 4.74, 1.32], [0.97, 9.56, 1.2], [7.55, 8.05, 1.13], [0.18, 9.49, 7.99], [9.43, 2.46, 8.26], [2.06, 7.56, 4.13], [8.32, 0.79, 4.8], [3.3, 0.18, 1.03], [4.03, 2.22, 6.66], [5.5, 6.18, 2.03], [2.91, 2.11, 2.8], [1.16, 2.38, 9.51], [5.76, 3.65, 5.33], [0.91, 1.78, 1.44], [1.75, 7.68, 9.19], [6.84, 4.14, 3.15], [1.39, 5.37, 5.09], [7.64, 6.52, 3.24], [5.42, 8.06, 7.29], [1.92, 10.29, 9.54], [8.33, 6.26, 9.99], [0.2, 8.65, 3.31], [1.6, 5.63, 7.92], [4.37, 4.21, 1.28], [8.2, 4.88, 1.39], [1.11, 3.4, 7.22], [4.24, 6.78, 4.33], [3.88, 6.78, 0.35], [2.32, 9.99, 3.15], [9.14, 2.46, 0.48], [9.96, 0.51, 9.86], [3.16, 0.78, 4.9], [5.23, 8.97, 0.79], [5.2, 2.51, 2.9], [4.14, 10.17, 7.02], [3.23, 3.59, 8.66], [9.62, 6.94, 4.69], [6.02, 10.0, 8.81], [1.08, 3.73, 3.28], [9.15, 2.67, 2.86], [1.54, 9.62, 5.61], [7.23, 1.28, 2.69], [7.68, 10.32, 0.15], [9.13, 8.94, 6.13], [8.05, 4.36, 7.86], [3.18, 2.43, 0.3], [6.19, 4.96, 9.97], [7.51, 2.38, 6.53], [4.05, 4.5, 3.91], [6.78, 3.06, 0.95], [9.75, 8.49, 10.22], [7.75, 5.07, 5.46], [6.97, 2.16, 9.1], [3.33, 4.57, 6.39], [2.67, 5.64, 2.46], [9.28, 0.1, 1.99], [9.56, 6.99, 1.89], [4.39, 1.36, 8.89], [7.87, 8.37, 8.26], [5.73, 1.21, 5.03]]}}, "density": {"method": "The volume that VASP's r²SCAN gave after the learned potential's quench.", "known_error": "Against 31 measured amorphous metals it was 3% high on average, and its root-mean-square error in a change was 9%.", "g_per_cm3": 7.39}}